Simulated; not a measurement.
{"formula": "AgCNO", "space_group": "R-3", "property": "spin–orbit splittings at the band edges", "method": {"name": "r²SCAN with spin–orbit coupling", "program": "dft", "known_error": "In our tests on 11 semiconductors with no atom heavier than tellurium, r²SCAN's split-off energies were typically 5% under the measured ones (in Carrier and Wei, arXiv:cond-mat/0403409), while its gaps are usually too narrow, and its spin splittings have had only one test against measurement (Sakano et al., arXiv:1205.3005)."}, "notes": ["The bands, and so the gap, were made self-consistent with spin–orbit coupling, with no atom moved.", "The crystal has an inversion, which with time reversal keeps every level twofold, so no band's spins are split.", "Coordinates of k are in the reciprocal axes of the conventional cell.", "The remaining notes are on the crystal's structure and ground state.", "A real form can lie above another if it is made at high pressure or temperature. DFT can also misrank two forms, as r²SCAN puts rutile above anatase, and hcp Co above bcc.", "r²SCAN puts Cu's and Ag's filled d levels too high, so such a compound's gap is typically 0.6 to 1.1 eV too narrow, and can close."], "caution": "The crystal's structure or ground state is in some doubt; see the notes after the results.", "structure": {"cell": {"a": 15.58, "c": 5.669}, "sites": [["Ag", "18f", 0.0574, 0.2018, 0.0054], ["C", "18f", 0.0511, 0.8377, 0.267], ["O", "18f", 0.0537, 0.6038, 0.3231], ["N", "18f", 0.0567, 0.8112, 0.4575]], "relaxed_in": "r²SCAN", "starting_structure": "a measured one from the Crystallography Open Database"}, "values": {"r²SCAN_gap_without_the_coupling_eV": 3.31, "r²SCAN_gap_with_the_coupling_eV": 3.29, "valence_top_at": "near k = (0.68, −0.17, 0.05)", "conduction_bottom_at": "near k = (0.23, 0.33, 0.02)", "valence_spin_splitting_meV": 0, "valence_spin_splitting_coefficient_α_eV_Å": 0, "conduction_spin_splitting_meV": 0, "conduction_spin_splitting_coefficient_α_eV_Å": 0}, "ground_state": {"method": "r²SCAN", "program": "dft", "energy_above_hull_meV_per_atom": 877, "magnetic_order": "none"}, "notes_on_the_results": {"notes": ["Without the coupling, neither edge is a threefold level that lies clear of the other bands, so no split-off energy is given.", "The remaining notes are on the crystal's structure and ground state.", "Another structure of this formula, a measured one (COD 2310529) in space group P2_1/m, lies 646 meV per atom below the crystal."]}, "run_times": {"this_property": ["r²SCAN+SOC single point with band energies (24 atoms, 28 k-points, with a search for the band edges over many further k-points): 34 s on 16 vCPUs (Intel Xeon)."]}}